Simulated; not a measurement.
{"formula": "C11H18CdO10", "space_group": "P-1", "property": "spin–orbit splittings at the band edges", "method": {"name": "r²SCAN with spin–orbit coupling", "program": "dft", "known_error": "In our tests on 11 semiconductors with no atom heavier than tellurium, r²SCAN's split-off energies were typically 5% under the measured ones (in Carrier and Wei, arXiv:cond-mat/0403409), while its gaps are usually too narrow, and its spin splittings have had only one test against measurement (Sakano et al., arXiv:1205.3005)."}, "notes": ["The bands, and so the gap, were made self-consistent with spin–orbit coupling, with no atom moved.", "The crystal has an inversion, which with time reversal keeps every level twofold, so no band's spins are split.", "Coordinates of k are in the reciprocal axes of the conventional cell.", "The remaining notes are on the crystal's structure and ground state.", "The gap in r²SCAN+rVV10 is typically 20 to 30% too narrow, by our tests."], "structure": {"cell": {"a": 7.279, "b": 8.58, "c": 11.464, "alpha": 86.57, "beta": 86.63, "gamma": 88.56}, "sites": [["Cd", "2i", 0.2523, 0.2492, 0.4831], ["H", "2i", 0.0797, 0.715, 0.6478], ["H", "2i", 0.0483, 0.8935, 0.6134], ["H", "2i", 0.0301, 0.8144, 0.131], ["H", "2i", 0.0906, 0.3306, 0.1688], ["H", "2i", 0.1313, 0.5897, 0.9769], ["H", "2i", 0.2194, 0.5558, 0.5464], ["H", "2i", 0.2064, 0.4642, 0.7208], ["H", "2i", 0.1356, 0.5796, 0.4225], ["H", "2i", 0.2242, 0.8432, 0.2147], ["H", "2i", 0.2405, 0.9075, 0.0018], ["H", "2i", 0.2709, 0.5702, 0.0976], ["H", "2i", 0.2765, 0.8641, 0.7986], ["H", "2i", 0.3577, 0.5996, 0.7077], ["H", "2i", 0.3727, 0.5829, 0.953], ["H", "2i", 0.42, 0.3471, 0.8435], ["H", "2i", 0.4171, 0.661, 0.4179], ["H", "2i", 0.4733, 0.8309, 0.8832], ["H", "2i", 0.4693, 0.8329, 0.3709], ["C", "2i", 0.0343, 0.1757, 0.687], ["C", "2i", 0.0793, 0.8762, 0.2038], ["C", "2i", 0.1544, 0.1123, 0.0934], ["C", "2i", 0.1584, 0.2743, 0.0953], ["C", "2i", 0.2435, 0.0332, 0.0025], ["C", "2i", 0.2532, 0.3612, 1.0056], ["C", "2i", 0.2581, 0.5354, 0.0084], ["C", "2i", 0.3369, 0.122, 0.913], ["C", "2i", 0.3424, 0.2843, 0.9142], ["C", "2i", 0.4192, 0.8978, 0.8078], ["C", "2i", 0.4649, 0.1431, 0.2999], ["O", "2i", 0.0219, 0.7875, 0.5913], ["O", "2i", 0.0343, 0.3203, 0.6593], ["O", "2i", 0.0582, 0.0397, 0.1853], ["O", "2i", 0.1253, 0.0769, 0.6293], ["O", "2i", 0.2279, 0.5739, 0.7014], ["O", "2i", 0.2362, 0.5275, 0.4644], ["O", "2i", 0.3891, 0.0397, 0.3665], ["O", "2i", 0.4293, 0.06, 0.82], ["O", "2i", 0.4482, 0.2878, 0.3175], ["O", "2i", 0.4802, 0.2722, 0.6098]], "relaxed_in": "r²SCAN+rVV10", "starting_structure": "a measured one from the Crystallography Open Database"}, "values": {"r²SCAN_gap_without_the_coupling_eV": 4.1, "r²SCAN_gap_with_the_coupling_eV": 4.1, "valence_top_at": "near k = (0.42, −0.17, 0.08)", "conduction_bottom_at": "zone-boundary point k = (0, 0.5, 0)", "valence_spin_splitting_meV": 0, "valence_spin_splitting_coefficient_α_eV_Å": 0, "conduction_spin_splitting_meV": 0, "conduction_spin_splitting_coefficient_α_eV_Å": 0}, "ground_state": {"method": "r²SCAN+rVV10", "program": "dft", "energy_above_hull_meV_per_atom": 139, "magnetic_order": "none"}, "notes_on_the_results": {"notes": ["Without the coupling, neither edge is a threefold level that lies clear of the other bands, so no split-off energy is given.", "The remaining notes are on the crystal's structure and ground state.", "Its volume ends 6% smaller than in the measured structure from which it began. The calculation leaves out thermal and zero-point expansion."]}, "run_times": {"this_property": ["r²SCAN single point, 2 runs (80 atoms): 11 s (18 k-points) and 31 s (60 k-points) on 16 vCPUs (AMD EPYC).", "r²SCAN single point with band energies, 2 runs (80 atoms, 18 k-points): 34 s (bands at 46 k-points) and 52 s (bands at 84 k-points) on 16 vCPUs (AMD EPYC).", "r²SCAN+SOC single point with band energies (80 atoms, 18 k-points, with a search for the band edges over many further k-points): 38 s on 16 vCPUs (AMD EPYC).", "Together these used 44 vCPU-minutes."]}}